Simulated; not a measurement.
{"formula": "FrKPo2", "space_group": "P-6m2", "property": "a calculation that gave no result", "of": {"calculation": "an absorption spectrum with spin–orbit coupling", "settings": {"gap": "HSE06", "wavelength": 589, "thickness": 500}}, "method": {"name": "an absorption spectrum with spin–orbit coupling, for the crystal as relaxed in r²SCAN+rVV10", "program": "dft"}, "notes": ["The remaining notes are on the crystal's structure and ground state.", "Nearly all the compounds of Fr and Po from which the hull is built are copies of like elements' compounds, so a missing competing phase is likelier than usual.", "The ground state's two gaps alone don't show whether spin–orbit coupling has inverted the bands.", "Without spin–orbit coupling, the gap in r²SCAN+rVV10 of a compound of Pb, Bi or Po can be far wider than the real one, as it is in PbTe and Bi₂Te₃.", "With spin–orbit coupling a gap in r²SCAN+rVV10 is usually too narrow, unless the bands are inverted, so it needn't be nearer the real one than the gap without."], "structure": {"cell": {"a": 5.881, "c": 7.031}, "sites": [["Fr", "1a", 0, 0, 0], ["K", "1d", "1/3", "2/3", 0.5], ["Po", "2i", "2/3", "1/3", 0.2885]], "relaxed_in": "r²SCAN+rVV10", "starting_structure": "a guess, made by putting other elements into another crystal's structure, with its cell estimated from like compounds, by learned potentials and a fit to DFT's volumes"}, "ground_state": {"method": "r²SCAN+rVV10", "program": "dft", "energy_above_hull_meV_per_atom": 67, "magnetic_order": "none"}, "notes_on_the_results": {"notes": ["With spin–orbit coupling r²SCAN's bands have no gap, against 0.26 eV without it, and a metal's spectrum with the coupling hasn't been set up here."]}, "run_times": {"this_calculation": ["r²SCAN single point, 2 runs (4 atoms): 9 s (4×4×4 k-mesh) and 23 s (294 k-points) on 4 vCPUs (Intel Xeon).", "r²SCAN single point with band energies, 2 runs (4 atoms, 135 k-points): 17 s (bands at 9 k-points) and 39 s (bands at 72 k-points) on 4 vCPUs (Intel Xeon).", "r²SCAN+SOC single point with band energies (4 atoms, 100 k-points, with a search for the band edges over many further k-points): 70 s on 16 vCPUs (Intel Xeon).", "Together these used 25 vCPU-minutes."]}}